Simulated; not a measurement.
{"property": "hyperfine couplings of a paramagnetic defect, as ESR and ENDOR would see them", "host": "polar orthorhombic HfO₂", "formula": "HfO2", "defect": "Y on a site of Hf next to a vacancy of O", "symbol": "Y_Hf–v_O", "charge": 2, "spin_S": "1/2", "lies_on": "site 1 of O's 2 kinds (3 Hf at a mean 2.10 Å in the crystal)", "method": "Every coupling is calculated by DFT, and not measured, in the plane-wave PAW program VASP 6.6.1 (a patched build), with the tensors as in Szász, Hornos, Marsman and Gali (Phys. Rev. B 88, 075202). Each is under its method's name: the screened hybrid HSE06; DD-PBE0, an unscreened hybrid with a share of 1/ε∞ = 0.212 of exact exchange (with ε∞ from r²SCAN in our DFT code); the meta-GGA r²SCAN; or the GGA PBEsol. With less exact exchange a trapped carrier tends to spread further. The cell has 144 sites, on r²SCAN's lattice from our DFT code, with the Γ point alone, a cutoff of 400 eV and the PAW files Hf_sv, O and Y_sv. The starting structure and the spin came from an earlier search over sites, shapes and spins, in r²SCAN and HSE06 in our DFT code. HSE06 relaxed it at that spin, aiming at forces under 0.05 eV/Å. Each method was then made self-consistent at that one structure and spin, from HSE06's orbitals. The contact term includes VASP's perturbative term for the core's polarisation at O, which VASP finds with a GGA's potential in every method. It leaves out the frozen core's polarisation at Hf and Y. No quadrupole coupling is given for Hf, as the field gradient there depends too much on the PAW file or on spin–orbit coupling. The calculation is scalar-relativistic, with no spin–orbit coupling, and so has no g shift and no orbital term. It has no vibrations either. Nuclear spins, moments and abundances are from EasySpin's table, after Stone (IAEA INDC(NDS)-0658 and 0650).", "lab_check": "For nuclei other than transition-metal guests' own, the method passed its check against 73 measured couplings of 45 centres: HSE06's median error in a coupling's size was 7%, with 65 within 30%. DD-PBE0's was 7%, r²SCAN's 10% and PBEsol's 19%. HSE06's median error in 16 measured quadrupole couplings' sizes was 8%, and 58 of 71 centres had the point group of their source's model. Signs weren't checked, and many of the measured values were read from abstracts or from others' tables. Another 8 measured centres have no finished calculation.", "known_error": "In tests in HSE06 on a few centres, the largest coupling of the atom with the most spin changed by up to 7% in a cell twice as large (5 centres, in SiC, AlN, Si₃N₄ and HfO₂), by up to 3% with a higher cutoff and finer grids (9 centres), and by under 1% when relaxed further (10). In the first two of those tests, weaker couplings changed by up to 11% and 6%. All of those were at the Γ point. For five more centres in smaller cells of InGaZnO₄, In₂O₃ and ZnO, three of them at a mean-value point, the higher cutoff and finer grids changed none by over 4%. In narrower gaps the spin reaches further, and the errors are larger: for Se⁺ in Si, in PBEsol, 512 sites on a mesh changed the nearest Si's coupling by about 20%, and a weaker one by over a factor of two. Each PAW file was tested on a few small radicals or free ions, against all-electron X2C in PySCF in the same functional, with the coupling's operator by our own code. Each isotope below has VASP's error in a for the worst test with s-like spin, and for the worst with pure p or d spin, whose a comes from polarisation alone, where there was such a test. Those errors are percentages of the all-electron HSE06 value, and a positive one lies on the side away from zero. With p or d spin, much of r²SCAN's and PBEsol's difference from HSE06 in a is this error in the core's treatment, so b and the atoms' spins compare the functionals more fairly. The field gradients weren't tested in that way. Quadrupole couplings of B, Zn, Ga, Ge and In may be somewhat off. Searching 61 defects again, with three times the random moves, found a lower state at 7 of their 183 stable charges (4%).", "definitions": "Couplings are for H = S·A·I, with the state's whole spin S, and include the sign of the isotope's magnetic moment. The isotropic part a is the contact term. The axial part b is half of the dipolar principal value of largest size, so an axial tensor has a + 2b along its axis and a − b across it. At g = 2, 28.0 MHz splits a line by 1 mT. Vzz is the electric field gradient's principal value of largest size, and η is |Vxx − Vyy|/|Vzz|. In the methods other than HSE06, b and Vzz are from the principal values whose axes lie nearest to HSE06's. An atom's spin is the net spin, in electrons, of all the space that is nearer to it than to any other atom, so a vacancy's is shared among its neighbours. The parts by angular momentum are those within its PAW sphere, which misses much of a diffuse orbital and can take in some of a neighbour's. Places are in Å from the defect's middle. They and the axes are in the Cartesian frame of the primitive cell below. A small v is a vacancy.", "notes": ["In the search for starts this host's cell held electrons even around isovalent Zr, so a weakly held electron may be partly the host's own."], "structure_in_HSE06": {"in_words": "One Y lies on a 7-fold site of Hf, with 7 O at 2.17 to 2.82 Å. A 3-fold site of O is empty, 2.09 Å from the Y.", "atoms_as_element_x_y_z_spin": ["Y 0.43 -0.87 0.38 0.00", "O -1.11 2.85 -0.91 0.00", "O -0.99 -1.90 1.68 0.00", "O 2.05 0.32 -0.52 0.00", "O 1.69 -2.19 1.65 0.00", "O 1.56 -2.25 -0.97 0.00", "O -1.17 -1.81 -0.97 0.00", "O 1.21 0.34 2.23 0.58", "Hf 0.18 1.96 -2.38 0.00", "Hf -2.38 1.92 0.43 0.00", "O -1.36 0.73 1.85 0.03", "O -2.94 0.20 -0.44 0.00", "O -1.58 0.86 -2.89 0.00", "O 1.44 2.87 -0.97 0.00", "O 3.45 0.82 2.09 0.36"]}, "spin_on_all_atoms_by_element": {"HSE06": {"Hf": -0.03, "O": 1.04, "Y": 0.0}, "DD-PBE0": {"Hf": -0.03, "O": 1.03, "Y": 0.0}, "r²SCAN": {"Hf": -0.03, "O": 1.03, "Y": 0.0}, "PBEsol": {"Hf": -0.02, "O": 1.02, "Y": 0.0}}, "isotopes": {"⁸⁹Y": {"I": "1/2", "γ/2π_MHz/T": -2.095, "natural_abundance_percent": 100.0, "tests_on_radicals": {"with pure d spin": "none", "with s-like spin": {"all_electron_a_in_HSE06_MHz": -782, "VASP's_error_percent": {"HSE06": 3, "r²SCAN": 4, "PBEsol": 3}}, "VASP's_error_in_b_in_HSE06_percent": 8}}, "¹⁷O": {"I": "5/2", "γ/2π_MHz/T": -5.774, "Q_barn": -0.0256, "natural_abundance_percent": 0.038, "tests_on_radicals": {"with s-like spin": {"all_electron_a_in_HSE06_MHz": -275, "VASP's_error_percent": {"HSE06": 3, "r²SCAN": 15, "PBEsol": 6}}, "with pure p spin": {"all_electron_a_in_HSE06_MHz": -58.8, "VASP's_error_percent": {"HSE06": 5, "r²SCAN": 69, "PBEsol": 19}}, "VASP's_error_in_b_in_HSE06_percent": 2}}, "¹⁷⁷Hf": {"I": "7/2", "γ/2π_MHz/T": 1.728, "Q_barn": 3.37, "natural_abundance_percent": 18.6, "tests_on_radicals": {"with pure d spin": "none", "with s-like spin": {"all_electron_a_in_HSE06_MHz": 511, "VASP's_error_percent": {"HSE06": 10, "r²SCAN": 10, "PBEsol": 12}}, "VASP's_error_in_b_in_HSE06_percent": -7}}}, "about_the_shells": "No symmetry was imposed on the runs. The approximate point group has those of the crystal's operations that keep the nearby atoms within 0.07 Å (0.2 Å in a flexible network, if its bonds match), and the main spins and their couplings within 15%, in HSE06 or on a mesh if one was run. Spins and tensors are averaged over it, since the supercell and its k-point often have less symmetry than the defect. Where they split like nuclei by more than that, the group found is too low. A shell is the nuclei of one element that lie about as far from the defect's middle and whose principal values match within about 5% of the largest, by symmetry or by chance. Its values are their mean, and its place, neighbours and axis are those of one of them. Only the defect's own atoms, those with the most spin and the most strongly coupled are given, and none that lies nearly as close to the defect's image in the next cell. The values are for one frozen structure, whose spin can be gathered on fewer atoms than ESR finds. A real centre that hops or tunnels between like distortions shows their average, and one on another of the host's sites may differ.", "approximate_point_group": "C1", "shells": [{"nucleus": "⁸⁹Y", "count": 1, "role": "the defect's own", "place_Å": "0.43 -0.87 0.38", "from_the_nearest_atom_with_the_most_spin_Å": 2.34, "neighbours": "7 O at 2.17 to 2.82 Å", "spin_on_each_atom": {"HSE06": -0.001, "DD-PBE0": -0.001, "r²SCAN": -0.002, "PBEsol": -0.001}, "spin_in_its_sphere_in_HSE06": {"d": -0.002, "f": 0.001}, "isotropic_a_MHz": {"HSE06": 1.08, "DD-PBE0": 1.02, "r²SCAN": 1.21, "PBEsol": 1.04}, "axial_b_MHz": {"HSE06": -0.64, "DD-PBE0": -0.65, "r²SCAN": -0.65, "PBEsol": -0.65}, "principal_values_in_HSE06_MHz": [1.74, 1.71, -0.2], "axis_of_b_in_HSE06": "0.25 0.37 0.89"}, {"nucleus": "¹⁷O", "count": 1, "role": "the one with the most spin in HSE06", "place_Å": "1.21 0.34 2.23", "neighbours": "2 Hf at 2.11 to 2.13 Å, 1 O at 2.30 Å and 1 Y at 2.34 Å", "spin_on_each_atom": {"HSE06": 0.582, "DD-PBE0": 0.567, "r²SCAN": 0.522, "PBEsol": 0.449}, "spin_in_its_sphere_in_HSE06": {"s": 0.011, "p": 0.489}, "isotropic_a_MHz": {"HSE06": -56.5, "DD-PBE0": -51.9, "r²SCAN": -80.1, "PBEsol": -31.8}, "core's_part_of_a_in_HSE06_MHz": 78.5, "axial_b_MHz": {"HSE06": -91.6, "DD-PBE0": -89.3, "r²SCAN": -82.5, "PBEsol": -68.6}, "principal_values_in_HSE06_MHz": [-240, 35.8, 34.4], "axis_of_b_in_HSE06": "0.87 0.47 -0.18", "quadrupole_coupling_eQVzz/h_MHz": {"HSE06": -9.64, "DD-PBE0": -9.33, "r²SCAN": -8.34, "PBEsol": -6.7}, "η_in_HSE06": 0.15}, {"nucleus": "¹⁷O", "count": 1, "place_Å": "3.45 0.82 2.09", "from_the_nearest_atom_with_the_most_spin_Å": 2.3, "neighbours": "3 Hf at 2.05 to 2.33 Å and 1 O at 2.30 Å", "spin_on_each_atom": {"HSE06": 0.362, "DD-PBE0": 0.366, "r²SCAN": 0.362, "PBEsol": 0.343}, "spin_in_its_sphere_in_HSE06": {"s": 0.008, "p": 0.313}, "isotropic_a_MHz": {"HSE06": -46.1, "DD-PBE0": -42.8, "r²SCAN": -60.7, "PBEsol": -27.0}, "core's_part_of_a_in_HSE06_MHz": 50.7, "axial_b_MHz": {"HSE06": -59.0, "DD-PBE0": -59.5, "r²SCAN": -58.5, "PBEsol": -53.3}, "principal_values_in_HSE06_MHz": [-164, 13.5, 12.4], "axis_of_b_in_HSE06": "0.98 -0.11 -0.15", "quadrupole_coupling_eQVzz/h_MHz": {"HSE06": -5.85, "DD-PBE0": -5.89, "r²SCAN": -5.58, "PBEsol": -5.05}, "η_in_HSE06": 0.35}, {"nucleus": "¹⁷⁷Hf", "count": 1, "place_Å": "2.77 -0.92 2.94", "from_the_nearest_atom_with_the_most_spin_Å": 2.13, "neighbours": "7 O at 2.05 to 2.21 Å", "spin_on_each_atom": {"HSE06": -0.02, "DD-PBE0": -0.019, "r²SCAN": -0.017, "PBEsol": -0.012}, "spin_in_its_sphere_in_HSE06": {"s": -0.001, "p": -0.001, "d": -0.02}, "isotropic_a_MHz": {"HSE06": -22.6, "DD-PBE0": -21.7, "r²SCAN": -21.2, "PBEsol": -17.1}, "axial_b_MHz": {"HSE06": 0.72, "DD-PBE0": 0.69, "r²SCAN": 0.6, "PBEsol": 0.42}, "principal_values_in_HSE06_MHz": [-24.0, -22.7, -21.2]}, {"nucleus": "¹⁷O", "count": 1, "place_Å": "-1.36 0.73 1.85", "from_the_nearest_atom_with_the_most_spin_Å": 2.63, "neighbours": "3 Hf at 2.11 to 2.17 Å and 1 Y at 2.82 Å", "spin_on_each_atom": {"HSE06": 0.031, "DD-PBE0": 0.032, "r²SCAN": 0.04, "PBEsol": 0.046}, "spin_in_its_sphere_in_HSE06": {"s": 0.001, "p": 0.028}, "isotropic_a_MHz": {"HSE06": -8.03, "DD-PBE0": -7.73, "r²SCAN": -9.97, "PBEsol": -6.19}, "core's_part_of_a_in_HSE06_MHz": 4.52, "axial_b_MHz": {"HSE06": -5.57, "DD-PBE0": -5.75, "r²SCAN": -6.9, "PBEsol": -7.43}, "principal_values_in_HSE06_MHz": [-19.2, -2.55, -2.37], "axis_of_b_in_HSE06": "0.93 -0.36 0.11", "quadrupole_coupling_eQVzz/h_MHz": {"HSE06": -1.58, "DD-PBE0": -1.6, "r²SCAN": -1.67, "PBEsol": -1.58}, "η_in_HSE06": 0.81}, {"nucleus": "¹⁷⁷Hf", "count": 1, "place_Å": "0.07 1.99 2.89", "from_the_nearest_atom_with_the_most_spin_Å": 2.11, "neighbours": "7 O at 2.08 to 2.23 Å", "spin_on_each_atom": {"HSE06": -0.007, "DD-PBE0": -0.007, "r²SCAN": -0.007, "PBEsol": -0.005}, "spin_in_its_sphere_in_HSE06": {"p": -0.001, "d": -0.007}, "isotropic_a_MHz": {"HSE06": -16.3, "DD-PBE0": -15.6, "r²SCAN": -16.2, "PBEsol": -12.8}, "axial_b_MHz": {"HSE06": -0.46, "DD-PBE0": -0.42, "r²SCAN": -0.4, "PBEsol": -0.27}, "principal_values_in_HSE06_MHz": [-17.2, -15.8, -15.8], "axis_of_b_in_HSE06": "0.69 -0.65 -0.32"}, {"nucleus": "¹⁷O", "count": 1, "place_Å": "6.16 0.19 2.14", "from_the_nearest_atom_with_the_most_spin_Å": 4.95, "neighbours": "3 Hf at 2.03 to 2.18 Å", "spin_on_each_atom": {"HSE06": 0.018, "DD-PBE0": 0.02, "r²SCAN": 0.031, "PBEsol": 0.043}, "spin_in_its_sphere_in_HSE06": {"s": 0.001, "p": 0.017}, "isotropic_a_MHz": {"HSE06": -3.13, "DD-PBE0": -3.1, "r²SCAN": -5.39, "PBEsol": -3.02}, "core's_part_of_a_in_HSE06_MHz": 2.77, "axial_b_MHz": {"HSE06": -3.39, "DD-PBE0": -3.67, "r²SCAN": -5.28, "PBEsol": -6.87}, "principal_values_in_HSE06_MHz": [-9.9, 0.29, 0.23], "axis_of_b_in_HSE06": "1.00 0.08 0.02", "quadrupole_coupling_eQVzz/h_MHz": {"HSE06": 1.81, "DD-PBE0": 1.76, "r²SCAN": 1.62, "PBEsol": 1.48}, "η_in_HSE06": 0.33}, {"nucleus": "¹⁷⁷Hf", "count": 1, "place_Å": "3.03 1.88 0.28", "from_the_nearest_atom_with_the_most_spin_Å": 3.09, "neighbours": "7 O at 2.01 to 2.25 Å", "spin_on_each_atom": {"HSE06": -0.006, "DD-PBE0": -0.006, "r²SCAN": -0.006, "PBEsol": -0.005}, "spin_in_its_sphere_in_HSE06": {"d": -0.006}, "isotropic_a_MHz": {"HSE06": -6.55, "DD-PBE0": -6.29, "r²SCAN": -6.67, "PBEsol": -5.83}, "axial_b_MHz": {"HSE06": -0.17, "DD-PBE0": -0.17, "r²SCAN": -0.18, "PBEsol": -0.18}, "principal_values_in_HSE06_MHz": [-6.89, -6.5, -6.28], "axis_of_b_in_HSE06": "0.73 -0.59 0.34"}], "agreement_between_methods": {"about": "Each is against HSE06. The overlap is 1 − Σ|s − s′|/Σ(|s| + |s′|) over all atoms, and is 1 where their spins are the same. The counts and the mean are over the shells above that have a principal value of 5 MHz or more in HSE06, and the mean is of the changes' sizes, in the principal value whose axis lies nearest to that of HSE06's largest. DD-PBE0 has nearly HSE06's share of exact exchange in this host, so their agreement is little test.", "DD-PBE0": {"overlap_of_the_atoms'_spins": 0.99, "shells_with_the_same_sign_of_a": "7 of 7", "same_strongest_shell": true, "mean_change_in_the_largest_principal_value_percent": 3}, "r²SCAN": {"overlap_of_the_atoms'_spins": 0.94, "shells_with_the_same_sign_of_a": "7 of 7", "same_strongest_shell": true, "mean_change_in_the_largest_principal_value_percent": 15}, "PBEsol": {"overlap_of_the_atoms'_spins": 0.86, "shells_with_the_same_sign_of_a": "7 of 7", "same_strongest_shell": true, "mean_change_in_the_largest_principal_value_percent": 26}}, "host_crystal": {"space_group": "Pca2_1", "primitive_cell_Å": ["0.0000 5.0301 0.0000", "0.0000 0.0000 5.0588", "5.2461 0.0000 0.0000"], "supercell_matrix": [[-2, 1, -1], [1, -2, -1], [-1, -2, 1]], "nearest_image_Å": 12.4}, "run_times": ["a rough start in PBEsol or PBEsol+U, an HSE06 relaxation, and the couplings in HSE06 and then in the three other methods, in VASP (143 atoms): 7,429 s on 16 vCPUs (AMD EPYC)."]}